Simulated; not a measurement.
{"formula": "RaSn(BO3)2", "space_group": "R-3", "property": "refractive index and optical absorption", "method": {"name": "r²SCAN by independent particles, moved to HSE06's gap, without excitons, local fields, phonons or spin–orbit coupling", "program": "dft", "known_error": "In our tests on 54 crystals with direct gaps over 1.2 eV, it missed the refractive index measured below the gap by 3% on average, while Abbe numbers were about a quarter too high, and absorption near the edge was often only half the measured."}, "notes": ["The remaining notes are on the crystal's structure and ground state.", "Nearly all the compounds of Ra from which the hull is built are copies of like elements' compounds, so a missing competing phase is likelier than usual.", "The gap in r²SCAN is typically 20 to 30% too narrow, by our tests."], "structure": {"cell": {"a": 5.085, "c": 17.922}, "sites": [["Ra", "3a", 0, 0, 0], ["Sn", "3b", 0, 0, 0.5], ["B", "6c", 0, 0, 0.2302], ["O", "18f", 0.0325, 0.4446, 0.9011]], "relaxed_in": "r²SCAN", "starting_structure": "a guess, made by putting other elements into another crystal's structure, with its cell estimated from like compounds, by learned potentials and a fit to DFT's volumes"}, "values": {"refractive_index_at_long_wavelengths": 1.72, "electronic_permittivity": 2.95, "refractive_index_at_589_nm": 1.73, "refractive_index_at_589_nm_by_polarisation": {"across c": 1.75, "along c": 1.69}, "birefringence_at_long_wavelengths": 0.057, "birefringence_at_589_nm": 0.061, "abbe_number": 61, "onset_of_direct_absorption_at_1_per_μm_eV": 6.0, "onset_above_band_gap_eV": 0.5, "onset_of_direct_absorption_at_10_per_μm_eV": 6.58, "direct_absorption_at_589_nm_per_μm": 0, "efficiency_of_an_ideal_solar_cell_0.5_μm_thick_by_direct_absorption_percent": 0.0}, "ground_state": {"method": "r²SCAN", "program": "dft", "energy_above_hull_meV_per_atom": 0, "magnetic_order": "none"}, "notes_on_the_results": {"notes": ["Every transition is moved up by 1.16 eV, which makes the least direct gap 5.66 eV, as in HSE06. The band gap in HSE06 is 5.50 eV, and without phonons nothing is absorbed between the two.", "The transition across r²SCAN's least direct gap, at Γ, is weak: its Kane energy 2|p|²/m is 0.02 eV, as a mean over polarisations (0.00 across c and 0.07 along c). The first transition at that point whose mean Kane energy is 1 eV or more lies 0.58 eV higher.", "Direct absorption that is under 1 per μm, but can still matter in a thick piece, begins at the least direct gap of 5.66 eV.", "Some polarisation reaches 1 per μm at 5.98 eV, and at 6.27 eV all of them do, a spread of 0.29 eV. By axis, it is first reached at 5.98 eV across c and 6.27 eV along c.", "Up to 13 eV, the mean ε₂, smoothed by 0.1 eV, has peaks of 1.2 at 7.7 eV and 3.1 at 9.4 eV.", "The onsets share the error of HSE06's gap. In our tests on crystals other than halides to which it gave 4 to 6 eV, HSE06 missed 14 measured band gaps by 0.4 eV on average, nearly always too narrow, and 28 edges of absorption by as much, either way."]}, "run_times": {"this_property": ["HSE06 single point with band energies (10 atoms, 50 k-points, bands at 3 k-points): 17 s on 16 vCPUs (Intel Xeon).", "r²SCAN single point with independent-particle optics, 2 runs (10 atoms, 196 k-points): 23 s (1 k-point for the optics, 25 empty bands) and 4.2 min (35 empty bands, k·p interpolation between the k-points) on 4 vCPUs (Intel Xeon).", "Together these used 23 vCPU-minutes."]}}